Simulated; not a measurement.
{"formula": "USnS3", "space_group": "Pnma", "property": "band gap", "method": {"name": "HSE06, without phonons or spin–orbit coupling", "program": "dft", "known_error": "We have no test on such magnets, and in our tests on four magnetic dioxides of actinides HSE06 missed the measured gap by 0.3 eV on average."}, "notes": ["The least direct gap is taken within one spin.", "HSE06 with spin–orbit coupling isn't set up here for magnets.", "Spin–orbit coupling, which is left out, splits a partly filled f shell, and may change this gap markedly.", "Coordinates of k are in the reciprocal axes of the conventional cell.", "The remaining notes are on the crystal's structure and ground state.", "A partly filled 5f shell has several states in r²SCAN, and a calculation can end in one that is up to 0.1 eV per atom above the lowest, with another gap and another ranking of the magnetic orders.", "The ground state's moments on uranium are the spins alone, without the orbital moments that spin–orbit coupling brings. The real moments on uranium, and their order, may be quite different, or they may vanish.", "r²SCAN puts the filled 5f levels of uranium too high and the empty ones too low, which can close a gap, and then makes its magnetic order unreliable.", "r²SCAN+rVV10 can give a metal moments that are too large, or that the real one lacks, and can choose the wrong order."], "caution": "The crystal's structure or ground state is in some doubt; see the notes after the results.", "structure": {"cell": {"a": 9.787, "b": 3.998, "c": 13.924}, "sites": [["U", "4c", 0.1703, 0.25, 0.0476], ["Sn", "4c", 0.0357, 0.25, 0.6636], ["S", "4c", 0.1619, 0.25, 0.4925], ["S", "4c", 0.301, 0.25, 0.2149], ["S", "4c", 0.4982, 0.25, 0.6058]], "relaxed_in": "r²SCAN+rVV10", "starting_structure": "a calculated one from the Alexandria database"}, "values": {"band_gap_eV": 2.06, "gap_type": "indirect", "valence_top_at": "Γ", "conduction_bottom_at": "zone-boundary point k = (0, 0.5, 0.5)", "least_direct_gap_eV": 2.14, "least_direct_gap_at": "zone-boundary point k = (0.5, 0, 0)", "band_gap_with_spin_orbit_eV": null}, "ground_state": {"method": "r²SCAN+rVV10", "program": "dft", "energy_above_hull_meV_per_atom": 67, "band_gap_eV": 0.0, "band_gap_with_spin_orbit_eV": 0.0, "magnetic_order": "ferromagnetic", "kind_of_order_is_decided_in_this_method": false}, "notes_on_the_results": {"notes": ["Both edges belong to the majority spin.", "The structure was relaxed as a metal's, since r²SCAN+rVV10 leaves it no gap.", "The remaining notes are on the crystal's structure and ground state.", "The magnetic order is undecided, since the lowest states are too close to rank with confidence.", "The gap depends on the order: in r²SCAN+rVV10 and on the same k-points, another state, with opposed spins and no net moment, has a gap of 0.71 eV."]}, "run_times": {"this_property": ["HSE06 single point with band energies, 2 runs (20 atoms, 32 k-points, bands at 8 k-points, spin-polarised): 11 to 14 min each on 32 vCPUs (AMD EPYC).", "PBEsol+U single point, 2 runs (20 atoms, 6 k-points, spin-polarised): 20 s to 2.5 min each on 4 vCPUs (AMD EPYC).", "PBEsol+U search for the lowest filling of the orbitals (20 atoms, 6 k-points, spin-polarised, light settings): 2.4 min on 4 vCPUs (AMD EPYC).", "Together these used 14 vCPU-hours."]}}